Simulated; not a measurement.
{"formula": "NaZnPO4", "space_group": "P2_1/c", "property": "point defect", "of": {"defect": "interstitial Zn"}, "method": {"name": "r²SCAN supercell at one k-point, searched from several starting structures in PBEsol, corrected for its size, and set against HSE06's band edges", "program": "VASP 6.6.1, with our DFT code for the band edges and the permittivity, and pydefect 0.10.1 for the correction"}, "notes": ["Charges from +2 to 0 were calculated, in a supercell of 112 atoms whose images lie 12.4 Å apart. There, at one mean-value k-point, away from Γ, VASP relaxed seven defect structures with PBEsol, and then, with r²SCAN, the best at each charge that the defect held. A relaxation stops, often at its first step in the second functional, once it is predicted to gain under 4 meV more in the first or 8 meV in the second, and that gain is counted. One that runs out of steps may have up to 50 meV left. The size correction (after Kumagai and Oba) uses a static permittivity of 4.7 to 5.8 by axis.", "The remaining notes are on the crystal's structure and ground state.", "The gap in r²SCAN is typically 20 to 30% too narrow, by our tests."], "caution": "Some of these results are doubtful; see the notes after them.", "values": {"host_band_gap_eV": 5.87, "stable_charges": [2, 1, 0], "further_charges_may_be_stable": true, "transition_levels": [{"charges": "+2/+1", "above_valence_band_eV": 3.27, "below_conduction_band_eV": 2.6}, {"charges": "+1/0", "above_valence_band_eV": 3.38, "below_conduction_band_eV": 2.49}], "formation_energy_with_fermi_level_at_valence_band_top_eV": {"+2": -4.5, "+1": -1.23, "0": 2.15}, "formation_energy_with_fermi_level_in_mid_gap_eV": 1.37, "growth_for_these_energies": {"favours_the_defect": "most", "chemical_potentials_from_elements_at_0_K_eV": {"Zn": 0.0}, "in_equilibrium_with": ["elemental Zn"]}, "opposite_growth": {"chemical_potentials_from_elements_at_0_K_eV": {"Zn": -2.65}, "in_equilibrium_with": ["O₂ gas at 1000 K and 1 bar", "solid Na₂ZnP₂O₇ from the Materials Project"], "adds_to_formation_energy_eV": 2.66}, "unpaired_electrons": {"+2": 0, "+1": 1, "0": 0}, "capture_of_a_carrier": {"charge_before": 1, "captures": "hole", "zero_phonon_line_eV": 3.27, "relaxation_energy_eV": 1.78, "mean_phonon_energy_meV": 52, "huang_rhys_factor": 34.2, "classical_barrier_to_nonradiative_capture_eV": 0.31, "emission_peak_if_radiative_eV": 1.49, "emission_width_at_300_K_eV": 0.82}}, "structure": {"cell": {"a": 5.201, "b": 9.957, "c": 8.991, "beta": 124.95}, "sites": [["Na", "4e", 0.2007, 0.1164, 0.4841], ["Zn", "4e", 0.3019, 0.6699, 0.5068], ["P", "4e", 0.4202, 0.0983, 0.2195], ["O", "4e", 0.1126, 0.1265, 0.202], ["O", "4e", 0.3055, 0.6441, 0.087], ["O", "4e", 0.4164, 0.1745, 0.0701], ["O", "4e", 0.4724, 0.553, 0.714]], "relaxed_in": "r²SCAN", "starting_structure": "a calculated one from the Materials Project"}, "ground_state": {"method": "r²SCAN", "program": "our DFT code", "energy_above_hull_meV_per_atom": 0, "magnetic_order": "none"}, "notes_on_the_results": {"notes": ["Aligned by the mean electrostatic potential, HSE06's valence-band top lies 0.89 eV below r²SCAN's, and its conduction-band bottom 0.39 eV above r²SCAN's, whose gap is 4.58 eV with the supercell's settings. Unless it is said below, a deep level stays put while those edges move, so its depth changes by that edge's shift.", "At a charge of +2, it has 6 O at 2.08 to 2.37 Å. At a charge of +1, with one unpaired electron and 58% of the atoms' spin on one Zn, it has 3 O at 2.12 to 2.21 Å. At a charge of 0, it has 6 O at 2.59 to 2.99 Å, 3 Zn at 2.87 to 3.14 Å and 2 Na at 3.11 Å.", "At a charge of +1 the defect can capture a hole from the valence-band top, which frees 3.27 eV. The atoms then move, by 6.6 amu^½ Å in mass-weighted distance, and give 1.78 eV to phonons, so the emission peaks at 1.49 eV. Of that relaxation, 0.44 eV is the correction for the cell's size, mostly for the ions' polarisation beyond it. The motion and its forces are only those within the cell. By the forces that set off that motion, the phonons' mean energy is 52 meV, and so the Huang–Rhys factor is 34. That makes the band 0.72 eV wide at half its height in the cold, and 0.82 eV at 300 K. The two states' parabolas cross 0.31 eV up, which is the classical barrier to capture without light. Any error in HSE06's gap passes into these energies. Stiff modes rule the phonons' mean energy, so the Huang–Rhys factor is a lower bound. The hole is taken from its band's edge, though by this method it first traps itself in this crystal, by 0.78 eV, which would lower the zero-phonon line by as much. In our tests in GaN, this method's emission peaks were 0.15 to 0.9 eV too low.", "No run was made at a negative charge, since the search stops where PBEsol shows no level of the defect's own for more electrons, so such a state isn't ruled out.", "O₂ is taken as no richer than at 1000 K and 1 bar, and all else is at 0 K. With the Fermi level less than 2.25 eV above the valence-band top its energy is below zero, so it would form until it had pushed the Fermi level back.", "The charge +1 is stable by only 0.05 eV, which is within this method's error, so it may not be stable at all. Each charge's spin was chosen at a k-point that splits degenerate levels, and in PBEsol unless another came close there, so a higher one may be the true one. Only its likeliest places were calculated, so a lower one may have been missed. Only the nearest neighbours are listed, so longer bonds may be left out. HSE06 often makes so wide a gap too narrow, by a few tenths of an eV or, in the widest, by over 2 eV, so levels may lie further from one edge or both than is given, and one just inside the true gap may be missed. The edges' error also passes into the formation energies of charged states, and of those with a shallow or localised carrier.", "Another form of this crystal is 1 meV per atom lower, so this one may be unstable to a distortion that this supercell can't hold."], "on_the_method": {"known_error": "This sort of defect wasn't checked systematically, but donors' levels deeper than 0.1 eV were 0.4 eV from measured ones on average, and anion vacancies' 0.6 eV; formation energies were 0.5 eV off for Schottky and Frenkel pairs, nearly all in halides, and a like calculation of neutral oxygen vacancies was 0.8 eV off."}}, "run_times": {"this_property": ["Our DFT code, r²SCAN single point (28 atoms, 24 k-points): 13 s on 4 vCPUs (AMD EPYC).", "Our DFT code, HSE06 single point with band energies (28 atoms, 12 k-points, bands at 2 k-points): 97 s on 16 vCPUs (AMD EPYC).", "Our DFT code, r²SCAN single point with band energies (28 atoms, 72 k-points, bands at 4 k-points): 10 s on 16 vCPUs (AMD EPYC).", "Our DFT code, r²SCAN DFPT Γ-point phonons, permittivity and Born charges with their ground state (28 atoms, 24 k-points, further k-points of its own for the field's response): 45 s on 16 vCPUs (AMD EPYC).", "pydefect, finite-size charge corrections, 9 runs: 2 to 3 s each on 4 vCPUs (AMD EPYC), summing to 19 s.", "Its runs, timed or not, include those on the perfect crystal, and any on an element, but not those behind its hull of competing phases."]}}